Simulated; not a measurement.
{"formula": "Nb2Rh9Pd", "space_group": "P4/mmm", "property": "orbital make-up of the electronic states", "method": {"name": "r²SCAN, with Löwdin's projections of the states", "program": "our DFT code", "known_error": "In our tests on 61 crystals, our DFT code and VASP agreed within 0.05 eV on a centre and 1 point on a share nine times in ten, but another choice of orbitals often changes a share by 10 to 60% of itself, and typically moves a centre by 0.1 eV, or by 0.3 for an early metal's d and 0.7 for a metal's p."}, "notes": ["Our DFT code projects the states on free atoms' orbitals, made orthogonal by Löwdin's method, and our own script averages over energy, so counts and shares are approximate.", "A shell's centre is the mean energy of the middle 80% of its filled states, over all its element's atoms, and its marks are the means around their 10% and 90% points. Its count includes its share of the bonds, so a formally empty shell has one too.", "Energies are from the Fermi level, and states are counted down to −12 eV, or −17 for Nb 4d. A shell may have gaps between its marks, so its centre is a mean and needn't be a level. Weight in a distant band can pull a mark far out, and the centre too.", "Densities of states are of both spins, and are converged to about 5%, except beside narrow peaks and in dips. Those at the Fermi level are averaged over about 0.1 eV, so beside a steep edge they take in its tail.", "The rest of the states lies in shells that aren't named, such as most elements' outer s, or in no orbital, as between the atoms. Most metals' empty p shells aren't projected on, so their neighbours' counts and shares take in part of that weight."], "structure": {"cell": {"a": 3.857, "c": 11.563}, "sites": [["Nb", "2g", 0, 0, 0.3303], ["Rh", "1c", 0.5, 0.5, 0], ["Rh", "2e", 0, 0.5, 0.5], ["Rh", "2h", 0.5, 0.5, 0.334], ["Rh", "4i", 0, 0.5, 0.1689], ["Pd", "1a", 0, 0, 0]], "relaxed_in": "r²SCAN", "starting_structure": "a calculated one from the Alexandria database"}, "values": {"filled_shells": {"Nb 4d": {"electrons_per_atom": 4.0, "centre_eV": -3.26, "lower_mark_eV": -5.4, "upper_mark_eV": -0.9}, "Rh 4d": {"electrons_per_atom": 8.2, "centre_eV": -2.92, "lower_mark_eV": -5.1, "upper_mark_eV": -0.8}, "Pd 4d": {"electrons_per_atom": 9.2, "centre_eV": -3.15, "lower_mark_eV": -5.1, "upper_mark_eV": -0.8}}, "states_at_the_fermi_level_per_eV_per_atom": 0.77, "mean_states_per_eV_per_atom_in_ranges_from_the_fermi_level": {"−1.5 to 0 eV": 1.21, "−0.3 to 0 eV": 0.87, "0 to 0.3 eV": 0.79, "0 to 1.5 eV": 0.66}, "shares_at_the_fermi_level_percent": {"Rh 4d": 74, "Nb 4d": 9, "Pd 4d": 8, "the rest": 10}, "states_at_the_fermi_level_per_eV_per_atom_of_its_element": {"Nb 4d": 0.42, "Rh 4d": 0.76, "Pd 4d": 0.73}}, "ground_state": {"method": "r²SCAN", "program": "our DFT code", "energy_above_hull_meV_per_atom": 31, "magnetic_order": "none"}, "notes_on_the_results": {"notes": ["Within 1.5 eV of the Fermi level the density of states, per eV and atom and averaged over about 0.1 eV, is highest (1.58) at the lower end of that range. Within 1.5 eV of the Fermi level it is lowest (0.31) at +1.20 eV."]}, "run_times": {"this_property": ["Our DFT code, r²SCAN single point with density of states (12 atoms, 243 k-points, 1,734-point k-mesh for the density of states): 19 s on 16 vCPUs (AMD EPYC)."]}}